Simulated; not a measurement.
{"formula": "K2LiPaTe4", "space_group": "P2/m", "property": "relaxed structure and formation energy", "method": {"name": "r²SCAN+rVV10", "program": "dft", "known_error": "On compounds of Pa to Cm in our tests, with or without rVV10, it missed over 50 measured formation enthalpies by 0.07 to 0.08 eV per atom and 147 volumes by 2.2% on average. Its competing phases and elements may have used any of our builds. Put on one zero, their energies agreed within 0.13 meV per atom in nine of ten, but about one magnetic run in fifty ended in another state."}, "notes": ["A learned potential took the relaxation's first steps, and DFT finished it. No distortion of lower symmetry was looked for, except any that an order of spins or orbitals brings, so the crystal may be unstable against one.", "The values with spin–orbit coupling rest on a further run, with no atom moved. All the others leave it out. With Pa to Cm we haven't tested the coupling's effect on the formation energy against measurement, and it can differ much between functionals and between programs.", "The hull is built from a list of measured and predicted phases of these elements, in the same method. Most of those were relaxed by a learned potential and then loosely by DFT, which in a few left the potential's cell as it was.", "In our tests the cohesive energies of Th to Cm missed by up to 1 eV per atom.", "A label such as K1 counts that element's sites, in the structure's order.", "The formation energy is relative to bcc K, bcc Li, tetragonal Pa and trigonal Te.", "Our list of phases has no other structure of this formula, so none was compared.", "Few compounds of Pa have been made, so a missing competing phase is likelier than usual.", "Protactinium has no stable isotope, so this crystal is radioactive.", "Without spin–orbit coupling, a narrow gap in r²SCAN+rVV10 of a compound of Sb, Te, Hg or Tl can be too wide as well as too narrow.", "With spin–orbit coupling a gap in r²SCAN+rVV10 is usually too narrow, so it needn't be nearer the real one than the gap without."], "structure": {"cell": {"a": 7.554, "b": 4.533, "c": 8.391, "beta": 107.61}, "sites": [["K", "1a", 0, 0, 0], ["K", "1e", 0.5, 0.5, 0], ["Li", "1f", 0, 0.5, 0.5], ["Pa", "1g", 0.5, 0, 0.5], ["Te", "2m", 0.2476, 0, 0.7044], ["Te", "2n", 0.2671, 0.5, 0.2944]], "relaxed_in": "r²SCAN+rVV10", "before_relaxation": {"source": "a calculated one from the Alexandria database", "space_group": "P2/m", "cell": {"a": 7.641, "b": 4.583, "c": 8.504, "beta": 107.66}, "sites": [["K", "1a", 0, 0, 0], ["K", "1e", 0.5, 0.5, 0], ["Li", "1f", 0, 0.5, 0.5], ["Pa", "1g", 0.5, 0, 0.5], ["Te", "2m", 0.2469, 0, 0.7005], ["Te", "2n", 0.2705, 0.5, 0.2979]]}}, "values": {"formation_energy_eV_per_atom": -1.159, "energy_above_hull_meV_per_atom": 31, "cohesive_energy_eV_per_atom": 3.7, "band_gap_eV": 0.97, "gap_is_direct": false, "least_direct_gap_eV": 1.05, "density_g_per_cm3": 5.01, "volume_Å3_per_atom": 34.23, "magnetic_order": "none", "formation_energy_with_spin_orbit_eV_per_atom": -1.169, "band_gap_with_spin_orbit_eV": 0.73, "least_direct_gap_with_spin_orbit_eV": 0.83, "dimensions_of_bonding": 3, "is_polar": false, "nearest_neighbours_Å": {"Pa–Te": 2.93, "Li–Te": 3.03, "K–Te": 3.44}, "neighbours": {"K1": "6 Te (4 at 3.51 and 2 at 3.53 Å) [KTe₆ octahedron, angles 80 to 100°]", "K2": "6 Te (2 at 3.44 and 4 at 3.47 Å) [KTe₆ octahedron, angles 77 to 103°]", "Li": "6 Te (2 at 3.03 and 4 at 3.10 Å) [LiTe₆ octahedron, angles 85 to 95°]", "Pa": "6 Te (2 at 2.93 and 4 at 3.06 Å) [PaTe₆ octahedron, angles 84 to 96°]", "Te1": "1 Pa at 2.93 Å, 2 Li at 3.10 Å and 3 K (2 at 3.47 and 1 at 3.53 Å)", "Te2": "1 Li at 3.03 Å, 2 Pa at 3.06 Å and 3 K (1 at 3.44 and 2 at 3.51 Å)"}, "lowest_mixture_of_other_formulas": [{"formula": "K3PaTe4", "space_group": "P2/c", "share_of_atoms": 0.5, "formation_energy_eV_per_atom": -1.236, "structure_is_by_analogy": true}, {"formula": "KPa2Te6", "space_group": "Amm2", "share_of_atoms": 0.188, "formation_energy_eV_per_atom": -1.019, "structure_is_by_analogy": true}, {"formula": "K2Li2PaTe4", "space_group": "C2/m", "share_of_atoms": 0.188, "formation_energy_eV_per_atom": -1.245, "structure_is_from": "Alexandria"}, {"formula": "Li2Te", "space_group": "Fm-3m", "share_of_atoms": 0.125, "formation_energy_eV_per_atom": -1.178, "structure_is_from": "the Materials Project"}], "energy_above_that_mixture_meV_per_atom": 31}, "notes_on_the_results": {"notes": ["Through its 6 Te, Li shares edges with 2 Li and 4 Pa. Through its 6 Te, Pa shares edges with 4 Li and 2 Pa. That count leaves out K.", "No moments survive from a start with parallel spins.", "The band gap is indirect, from a point near k = (0.22, 0.1, −0.32) to the zone-boundary point k = (0.5, 0.5, −0.5). The least direct gap lies at the zone-boundary point k = (0.5, 0.5, 0). Here k is in the reciprocal axes of the conventional cell."]}, "run_times": {"relaxation_and_ground_state": ["The learned potential PET-MAD, first guess at the structure, which DFT may not use (8 atoms): 17 s on 4 vCPUs (AMD EPYC).", "r²SCAN+rVV10 single point, 3 runs (8 atoms): from 15 s (50 k-points) to 31 s (36 k-points, spin-polarised) on 4 vCPUs (Intel Xeon), summing to 72 s.", "r²SCAN+rVV10 relaxation (8 atoms, 72 k-points, 7 steps): 22 s on 16 vCPUs (Intel Xeon).", "r²SCAN+rVV10 single point with band energies, 2 runs (8 atoms, 96 k-points): 10 s (bands at 73 k-points) and 18 s (bands at 159 k-points) on 16 vCPUs (Intel Xeon).", "r²SCAN+rVV10 single point with band energies (8 atoms, 96 k-points, bands at 27 k-points): 27 s on 4 vCPUs (Intel Xeon).", "r²SCAN+rVV10+SOC single point with band energies, 2 runs (8 atoms, 50 k-points): 7 s (bands at 13 k-points) and 28 s (with a search for the band edges over many further k-points) on 16 vCPUs.", "Together these used 30 vCPU-minutes."]}}